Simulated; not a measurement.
{"formula": "BaAu2GaSn", "space_group": "I-4m2", "property": "plasma frequency and Fermi velocity", "method": {"name": "r²SCAN", "program": "The DFT code and BoltzTraP2 26.3.1", "known_error": "In our tests on 28 metals, its plasma frequencies missed the measured ones by 13% in the median and were mostly too high, most of all in the magnets Fe and FeSn, at 1.7 and 2.6 times the measured."}, "notes": ["BoltzTraP2 interpolated the bands from 153 irreducible k-points. The sums over the Fermi surface are at 300 K, without spin–orbit coupling. The plasma frequency is Drude's, unscreened. All electrons are taken to have one mean free path λ, which isn't calculated. Correlations that make electrons heavier are left out."], "caution": "The crystal's structure or ground state is in some doubt; see the notes after the results.", "structure": {"cell": {"a": 4.68, "c": 11.361}, "sites": [["Ba", "2a", 0, 0, 0], ["Au", "4e", 0, 0, 0.3748], ["Ga", "2c", 0, 0.5, 0.25], ["Sn", "2d", 0, 0.5, 0.75]], "relaxed_in": "r²SCAN", "starting_structure": "a calculated one from the Alexandria database"}, "values": {"plasma_frequency_eV": 5.24, "rms_fermi_velocity_1e5_m_per_s": 7.51, "resistivity_times_mean_free_path_1e-16_ohm_m2": 14.5, "lowest_plasma_frequency_eV": 3.53, "highest_plasma_frequency_eV": 5.91, "resistivity_times_mean_free_path_along_best_axis_1e-16_ohm_m2": 11.4, "resistivity_times_mean_free_path_along_worst_axis_1e-16_ohm_m2": 32.7}, "ground_state": {"method": "r²SCAN", "program": "dft", "energy_above_hull_meV_per_atom": 43, "magnetic_order": "none"}, "notes_on_the_results": {"notes": ["The plasma frequency is 5.91 eV in the ab plane and 3.53 along c, with a root mean square of 5.24. On their own k-mesh, these sums have 0.46 states per eV and atom at the Fermi level.", "The resistivity times λ is 11.4 × 10⁻¹⁶ Ω m² in the ab plane and 32.7 along c, with a harmonic mean of 14.5.", "The remaining notes are on the crystal's structure and ground state.", "Another structure of this formula, one from OQMD in space group P4/nmm, lies 41 meV per atom below the crystal."]}, "run_times": {"this_property": ["r²SCAN single point with band energies, 3 runs (5 atoms, 400 k-points): from 23 s (bands at 65 k-points) to 62 s (bands at 320 k-points) on 4 vCPUs (Intel Xeon), summing to 2.0 min.", "BoltzTraP2, band interpolation and Boltzmann transport, 2 runs (5 atoms, 3 bands): 8 s (65 irreducible k-points) and 11 s (153 irreducible k-points) on 4 vCPUs (AMD EPYC).", "Together these used 9.3 vCPU-minutes."]}}